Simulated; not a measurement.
{"formula": "ZnO", "space_group": "P6_3mc", "property": "a dopant's or impurity's charge states, levels and formation energy", "of": {"defect": "interstitial B"}, "series": ["Guests between the atoms in ZnO (P6_3mc)", "B between the atoms in different crystals"], "results": {"r²SCAN": {"method": {"name": "r²SCAN supercell at one k-point, searched from several starting structures in PBEsol, corrected for its size, and set against HSE06's band edges, with the energies of the states that are stable or nearly so from a larger supercell of 140 atoms", "program": "VASP 6.6.1 for the supercells and the alignment of the band edges, and our DFT code for the host's permittivities, gap in HSE06 and competing phases, with our own scripts for the search, the relaxations and the size correction", "known_error": "As it's run here, against 10 measured levels of interstitials (all in Si or Ge), this method was 0.08 eV off on average, or 7% of the gap (18% at worst), where guessing mid-gap is 27% off. Any that it didn't find in the gap (2) count as at its edge. That passed our mark. The tests of the method as it's run here weren't blind: the calculation, and our rules for which values count, were refined after results on those cases had been seen, though nothing was fitted to them. Formation energies were checked only for 8 interstitial 3d metals in Si, and were 0.43 eV (16%) from measured ones on average, and mostly too low.", "formation_energies": "They are VASP's, all lowered by 0.27 eV, which is our DFT code's difference from it on single points at a charge of +3, each with its own elements. That is because VASP's PAW files here are lighter."}, "values": {"host_band_gap_in_HSE06_eV": 2.54, "stable_charges": [3, 2], "further_charges_may_be_stable": true, "transition_levels": [{"charges": "+3/+2", "above_valence_band_eV": null, "below_conduction_band_eV": null}], "formation_energy_with_fermi_level_at_valence_band_top_eV": {"+3": -3.19, "+2": null}, "formation_energy_with_fermi_level_in_mid_gap_eV": 0.62, "growth_for_these_energies": {"favours_the_defect": "most", "chemical_potentials_from_elements_at_0_K_eV": {"B": -1.73}, "in_equilibrium_with": ["elemental Zn", "solid Zn₄B₆O₁₃ from the Materials Project"]}}, "bader_charges": {"method": "Bader's partition of r²SCAN's density in our DFT code, on VASP's structures and spins, in units of e. They are usually much smaller than formal charges.", "by_the_cell's_charge": {"+3": {"guest": 2.4, "nearest_neighbours": [{"element": "O", "count": 3, "mean_charge": -1.5, "in_the_perfect_crystal": -1.29}]}}}, "second_code": {"method": "Our DFT code repeated the stable states in r²SCAN as single points on VASP's structures and spins, with its own PAW files and its own energies of the elements. It then searched each for a lower electronic state, with the spin free and the atoms held. The structures, the band edges, any change in a larger supercell and any hydrogen-like estimate are taken from the first calculation, so those aren't checked.", "formation_energy_from_the_elements_in_mid_gap": {"dft_eV": -1.11, "difference_as_percent": -32.8}, "search_by_charge": {"+3": "It found no state more than 0.05 eV lower."}}}, "HSE06": {"method": {"name": "HSE06 supercell at one k-point, with the atoms relaxed from where r²SCAN left them after a search in PBEsol, and corrected for its size, with r²SCAN's changes of energy in a larger supercell of 140 atoms", "program": "Our DFT code, after the semilocal runs in VASP 6.6.1, with our own scripts for the search, the relaxations and the size correction", "known_error": "As it's run here, against 9 measured levels of interstitials (all in Si or Ge), this method was 0.13 eV off on average, or 12% of the gap (28% at worst), where guessing mid-gap is 26% off. Any that it didn't find in the gap (2) count as at its edge. That missed our pass mark, since it lacked over a fifth of the levels. It gave no value for 1 more. The tests of the method as it's run here weren't blind: the calculation, and our rules for which values count, were refined after results on those cases had been seen, though nothing was fitted to them."}, "values": {"host_band_gap_eV": 2.54, "stable_charges": null, "transition_levels": [{"charges": "+3/+2", "above_valence_band_eV": null, "below_conduction_band_eV": null}, {"charges": "+2/+1", "above_valence_band_eV": null, "below_conduction_band_eV": null}, {"charges": "+1/0", "above_valence_band_eV": null, "below_conduction_band_eV": null}]}}, "DD-RSH-CAM": {"method": {"name": "DD-RSH-CAM supercell at one k-point, with the atoms relaxed from where r²SCAN left them after a search in PBEsol, and corrected for its size, with r²SCAN's changes of energy in a larger supercell of 140 atoms", "program": "Our DFT code, after the semilocal runs in VASP 6.6.1, with our own scripts for the search, the relaxations and the size correction", "known_error": "As it's run here, against 9 measured levels of interstitials (all in Si or Ge), this method was 0.23 eV off on average, or 20% of the gap (54% at worst), and mostly too high, where guessing mid-gap is 26% off. Any that it didn't find in the gap (2) count as at its edge. That missed our pass mark, since it lacked over a fifth of the levels. It gave no value for 1 more. The tests of the method as it's run here weren't blind: the calculation, and our rules for which values count, were refined after results on those cases had been seen, though nothing was fitted to them."}, "values": {"host_band_gap_eV": 3.94, "stable_charges": null, "transition_levels": [{"charges": "+3/+2", "above_valence_band_eV": null, "below_conduction_band_eV": null}, {"charges": "+2/+1", "above_valence_band_eV": null, "below_conduction_band_eV": null}, {"charges": "+1/0", "above_valence_band_eV": null, "below_conduction_band_eV": null}]}}}, "formation_energy_from_the_elements_in_mid_gap": {"about": "The guest comes from its element at 0 K, and any atom that it replaces returns to its own, so no compound limits their chemical potentials. The Fermi level is in the middle of HSE06's gap, and each method has its own lowest charge there. The elements have r²SCAN's structures and magnetic orders in each method, but for weak moments and moves worth under 0.05 eV, and any change that r²SCAN found in a larger supercell is added in each. Unless it's noted otherwise, the r²SCAN and rev-vdW-DF2 values are VASP's, shifted by our DFT code's difference from it on single points in r²SCAN. The HSE06 value comes from the same code and supercells as its levels, with no dispersion forces. The rev-vdW-DF2 value comes from single points in VASP on r²SCAN's structures and spins, at each charge within 0.5 eV of the lowest in r²SCAN. HSE06's and rev-vdW-DF2's formation energies haven't been checked against measurements. The shift of VASP's values is 0.27 eV downwards.", "r²SCAN": {"program": "VASP, shifted towards our DFT code", "charge": 3, "energy_eV": -1.11}, "HSE06": {"program": "our DFT code", "charge": 3, "energy_eV": -1.17, "by_charge_with_fermi_level_at_valence_band_top_eV": {"+3": -4.99}}, "rev-vdW-DF2": {"program": "VASP, shifted towards our DFT code", "charge": 3, "energy_eV": -1.01}, "agreement": {"on_the_sign": "they agree", "spread_eV": 0.16, "spread_as_percent_of_the_mean_size": 15}}, "explaining_quantities": {"about": "These are for the first supercell, and the charges that came out stable, except those whose energy is only an estimate. Each functional relaxes from the last one's structure, and stops once it's predicted to gain under 8 meV more (16 in r²SCAN, after its first step), so distances may be a few hundredths of an Å off its own minimum, or still the last one's. One k-point can split bonds that should be equal, by as much as 6% for a soft centre in a narrow gap, and so a splitting of that size doesn't show a real distortion. A guest's move off its site may be false too. Orbitals are Kohn–Sham ones at the supercell's one k-point, which misses the band edges, and count from that functional's own valence-band top with no correction for the cell's charge, so they aren't transition levels. The nearest atoms needn't all be bonded.", "host_band_edges_on_r²SCAN's_structure_with_the_mean_potentials_aligned": {"r²SCAN": {"valence_band_top_eV": 0.0, "conduction_band_bottom_eV": 1.23}, "HSE06": {"valence_band_top_eV": -0.91, "conduction_band_bottom_eV": 1.63}}, "host_static_permittivity_in_r²SCAN_principal_values": [8.8, 8.8, 9.7], "r²SCAN": {"moments_and_shares": "within VASP's atomic spheres", "by_charge": {"+3": {"nearest_atoms_Å": {"O": [1.39, 1.4, 1.41], "Zn": [2.29]}, "largest_move_of_a_host_atom_Å": 0.83, "the_cell's_moment_μB": 0, "highest_filled_orbital": {"eV": -0.21, "percent_on_the_guest": 0}, "lowest_empty_orbital": {"eV": 1.9, "percent_on_the_guest": 0}}}}, "HSE06": {"moments_and_shares": "Hirshfeld's and Voronoi's, in our DFT code", "by_charge": {"+3": {"is_settled": false, "nearest_atoms_Å": {"O": [1.39, 1.39, 1.4], "Zn": [2.27]}, "largest_move_of_a_host_atom_Å": 0.81, "the_cell's_moment_μB": 0, "highest_filled_orbital": {"eV": -0.25, "percent_on_the_guest": 0}, "lowest_empty_orbital": {"eV": 3.18, "percent_on_the_guest": 1}}}}, "DD-RSH-CAM": {"moments_and_shares": "Hirshfeld's and Voronoi's, in our DFT code", "by_charge": {"+3": {"is_settled": false, "nearest_atoms_Å": {"O": [1.37, 1.37, 1.38], "Zn": [2.24]}, "largest_move_of_a_host_atom_Å": 0.78, "the_cell's_moment_μB": 0, "highest_filled_orbital": {"eV": -0.28, "percent_on_the_guest": 0}, "lowest_empty_orbital": {"eV": 4.55, "percent_on_the_guest": 1}}, "+1": {"is_settled": false, "nearest_atoms_Å": {"O": [1.35, 1.39], "Zn": [2.03, 2.4]}, "largest_move_of_a_host_atom_Å": 0.87, "the_cell's_moment_μB": 0, "highest_filled_orbital": {"eV": 1.97, "percent_on_the_guest": 31}, "lowest_empty_orbital": {"eV": 4.91, "percent_on_the_guest": 3}}}}}, "structure": {"host": {"relaxed_in": "r²SCAN", "relaxed_by": "our DFT code", "cell": {"a": 3.235, "c": 5.212}, "sites": [["Zn", "2b", "1/3", "2/3", 0], ["O", "2b", "1/3", "2/3", 0.3796]], "starting_structure": "a measured one from the Crystallography Open Database"}, "defect_in_r²SCAN": {"supercell_vectors_Å": [[9.706, 0.0, 0.0], [4.853, 8.406, 0.0], [0.0, 0.0, 10.423]], "the_16_nearest_atoms_from_the_guest_by_charge_Å": {"+3": [["O", -1.24, -0.23, 0.59], ["O", 1.19, -0.16, 0.71], ["O", 0.0, 0.46, -1.33], ["Zn", -0.08, 1.19, 1.95], ["Zn", -1.87, -0.36, -1.61], ["Zn", 1.73, -0.37, -1.9], ["O", -0.08, 2.64, 0.76], ["Zn", -0.07, 2.58, -1.22], ["Zn", 1.51, -2.14, 1.34], ["Zn", -1.65, -2.12, 1.32], ["O", -0.07, -3.06, 0.65], ["O", 1.55, -2.24, -1.99], ["Zn", -0.08, -3.12, -1.32], ["O", -1.69, -2.2, -1.96], ["Zn", 3.1, 0.72, 1.26], ["Zn", -3.47, 0.8, 1.33]]}}}, "notes": {"on all the methods": ["Charges from +3 to −1 were calculated, in a supercell of 72 atoms whose images lie 9.7 Å apart. There, at one mean-value k-point, away from Γ, VASP relaxed 48 defect structures with PBEsol, and then, with r²SCAN, the best at each charge that the defect held. A relaxation stops, often at its first step in the second functional, once it is predicted to gain under 4 meV more in the first or 8 meV in the second (16 after its first step), and that gain is counted. One that runs out of steps may have up to 50 meV left. The size correction (after Kumagai and Oba) uses a static permittivity of 8.8 to 9.7 by axis. Of the structures in PBEsol, 24 began from random places, at charges of +3 and +1, and five of these came to no usable end. Where PBEsol left other forms near the best there, the lowest few were relaxed in r²SCAN too. Last, two in PBEsol began from the best structure of a nearby charge. That stage, with its finds carried to nearby charges, lowered the first supercell's own state by 0.28 eV at +1.", "Only its likeliest places and some random ones were calculated, so a lower one may have been missed.", "A guest that takes a host atom's site, and leaves that atom between the others, can count as this defect too, but the search often misses such forms. The values aren't compared with those of the two as separate defects, which may cost less.", "Only the nearest neighbours are listed, so longer bonds may be left out.", "Every value leaves out spin–orbit coupling, which in r²SCAN narrows the host's gap by 0.02 eV (2%).", "The host was relaxed with its symmetry kept. On a coarser k-mesh that both codes took, VASP's gap with the supercell's PAW files differs from our DFT code's in HSE06 by −0.058 eV (−2.3%), and in DD-RSH-CAM by −0.083 eV (−2.1%). The conduction-band bottom is set by our DFT code's gap, so depths below it from VASP's cells would change by as much against VASP's own.", "DD-RSH-CAM's share of exact exchange comes from the electronic permittivity in r²SCAN, and wasn't made self-consistent. Fitted to the screening in the random-phase approximation on r²SCAN's bands, its inverse range is 1.40 Å⁻¹.", "The search can still miss a lower structure. In 91 settled defects of a random sample, twelve further random starting structures at each charge that they held lowered the least energy at some Fermi level by over 0.1 eV in 11, in r²SCAN's first supercell. The median of those falls was 0.4 eV (17% of the gap), and the largest 1.9 eV. Counting unstable charges too, 27 of 424 states fell by over 0.1 eV. This record's values include no such further random structures.", "At a charge of +1, the stage with random starts replaced the search's earlier state, for a gain of under 0.5 eV. That earlier state didn't go on to any larger supercell or hybrid, where it could be the lower. ", "To scale any error here, 0.1 eV is 3.9% of this crystal's gap in HSE06. The tests and other runs of ours that the methods' notes cite mostly used earlier builds of the programs."], "on r²SCAN": ["Aligned by the mean electrostatic potential, HSE06's valence-band top lies 0.92 eV below r²SCAN's, and its conduction-band bottom 0.40 eV above r²SCAN's, whose gap is 1.23 eV with the supercell's settings. Unless it is said below, a deep level stays put while those edges move, so its depth changes by that edge's shift.", "With r²SCAN, VASP also relaxed the states that are stable or nearly so in a larger supercell, of 140 atoms whose images lie 12.4 Å apart, and corrected them likewise. That changed their energies by −0.01 eV at +3 and +0.06 eV at +1. The results include those changes, while the structures are the first cell's. Any other charge takes the change of the nearest one that was repeated. Counting from the valence-band top, the first cell alone gave (+3/+2) not settled; (+2/+1) not settled; (+1/0) shallow, about 0.034 eV from the conduction-band bottom by a hydrogen-like model.", "The level (+3/+2) isn't settled: at a charge of +2, no state was found that holds its electron, but with a calculated band mass of 0.2 free-electron masses that would be bound too tightly for a hydrogen-like model. It isn't known whether the defect can turn negative.", "At a charge of +3, it has 3 O at 1.40 Å, and 2 Zn atoms have moved 0.6 to 0.8 Å away from it.", "At a charge of +1 it or the atoms near it can rearrange, but the best such structure that was found misses being stable by 0.15 eV where it comes nearest: it has 2 O at 1.36 to 1.41 Å, and one Zn atom has moved 0.9 Å away from it.", "From its element at 0 K, whatever else that would form, it costs 1.73 eV less.", "These further numbers aren't settled. By r²SCAN's own states, at +3, +1 and −1, (+3/+1) lies 0.12 eV below the conduction-band bottom. With a calculated band mass of 0.2 free-electron masses, a hydrogen-like model would bind the electron at a charge of +2 by roughly 0.3 eV, though it doesn't hold for so tight an orbit.", "Whether a charge more negative than +2 is stable isn't known, since that turns on an energy that this method can't give.", "These numbers aren't settled, and are only for information. With the Fermi level at the valence-band top, the formation energy came out at −0.90 eV or less at a charge of +2, 1.51 eV or less at +1, 4.03 eV or less at 0 and 9.62 eV at −1. A bound isn't a run's energy, but that of the next charge with a weakly bound carrier added.", "O₂ is taken as no richer than at 1000 K and 1 bar, and all else is at 0 K. With the Fermi level less than 1.06 eV above the valence-band top its energy is below zero, so it would form until it had pushed the Fermi level back.", "The size correction reaches 2.1 eV in the first supercell, so the energy at a charge of +3 is less sure. HSE06 often makes so wide a gap too narrow, by a few tenths of an eV or, in the widest, by over 2 eV, so levels may lie further from one edge or both than is given, and one just inside the true gap may be missed. The edges' error also passes into the formation energies of charged states, and of those with a shallow or localised carrier.", "The chemical potentials rest on energies at 0 K in r²SCAN, by our DFT code, of the elements, the host and any competing phases, each relaxed within its symmetry and searched for lower magnetic states in small cells. Those phases were picked from lists of known and predicted crystals by earlier calculations and learned potentials' estimates, so one may have been missed. Unmeasured cells that seem to be only the host with a little of the guest weren't counted."], "on HSE06": ["Our DFT code then relaxed the perfect cell and four of the defect's structures in HSE06, on the same lattice. The perfect cell's atoms moved by up to 0.01 Å, which gained 0.00 eV, and the defect's structures were given the same moves beforehand. The valence-band top and the gap of 2.54 eV are HSE06's by our DFT code for the crystal's own cell, whose atoms were relaxed likewise, but on a k-mesh and with its symmetry kept. That hardly changed the gap.", "At each structure's end our DFT code searched for a lower electronic state, with the net spin free. The atoms were held in that search, so it can miss a state that is lower only once they have moved. For the states that count it found none more than 0.03 eV lower.", "With r²SCAN, VASP also relaxed the states that are stable or nearly so in a larger supercell, of 140 atoms whose images lie 12.4 Å apart, and corrected them likewise. That changed their energies by −0.01 eV at +3 and +0.06 eV at +1. HSE06 wasn't run in that cell, and its energies at those charges are given the same changes. Any other charge takes the change of the nearest one that was repeated.", "As the Fermi level rises through the gap, the defect's charge seems to go from +3 to +2, then +1, then 0. (+3/+2) isn't settled: at a charge of +2, no state was found that holds its electron, but with a calculated band mass of 0.2 free-electron masses that would be bound too tightly for a hydrogen-like model. (+2/+1) isn't settled: at a charge of +2, no state was found that holds its electron, but with a calculated band mass of 0.2 free-electron masses that would be bound too tightly for a hydrogen-like model. (+1/0) isn't settled: at a charge of +1, a further electron may well be held like the one before it, but this method can't show by how much. It isn't known whether the defect can turn negative.", "Counting from the valence-band top, the study from r²SCAN's energies, in the same gap, has (+3/+2) not settled; (+2/+1) not settled; (+1/0) not settled. Not all of that study's levels are settled.", "At a charge of +3, it has 3 O at 1.39 Å, and 2 Zn atoms have moved 0.6 to 0.8 Å away from it.", "At a charge of +1 it can rearrange, but the best such structure that was found misses being stable by 0.51 eV where it comes nearest: it has 2 O at 1.36 to 1.40 Å, and 2 O atoms have moved 0.8 Å off their sites.", "In HSE06 some of the charge is in a band at a charge of +2, so that state is left out.", "The defect's own relaxation in HSE06 gained 0.03 eV at +3, 0.02 eV at +1 and 0.02 eV at −1.", "These further numbers aren't settled. A state at a charge of +2 isn't counted, since some of the charge is in a band. If it is counted, then by HSE06's own states, at +3, +2, +1 and −1, (+3/+2) lies 0.25 eV below the conduction-band bottom, and (+2/+1) lies 0.37 eV inside the conduction band. The energy of so spread an electron depends on the cell. At its one k-point, the perfect crystal's lowest empty level lies 0.87 eV above the conduction-band bottom, and the electron gains up to 0.15 eV by exchange with itself.", "HSE06 often makes so wide a gap too narrow, by a few tenths of an eV or, in the widest, by over 2 eV, so levels may lie further from one edge or both than is given, and one just inside the true gap may be missed."], "on DD-RSH-CAM": ["Our DFT code then relaxed the perfect cell and four of the defect's structures in DD-RSH-CAM, on the same lattice. The perfect cell's atoms moved by up to 0.01 Å, which gained 0.01 eV, and the defect's structures were given the same moves beforehand. The valence-band top and the gap of 3.94 eV are DD-RSH-CAM's by our DFT code for the crystal's own cell, whose atoms were relaxed likewise, but on a k-mesh and with its symmetry kept. That hardly changed the gap. DD-RSH-CAM's share of exact exchange falls from 100% at short range to 23% at long range, which is the inverse of the crystal's electronic permittivity, and is half way between at 0.3 Å.", "At each structure's end our DFT code searched for a lower electronic state, with the net spin free. The atoms were held in that search, so it can miss a state that is lower only once they have moved. For the states that count it found none more than 0.03 eV lower.", "With r²SCAN, VASP also relaxed the states that are stable or nearly so in a larger supercell, of 140 atoms whose images lie 12.4 Å apart, and corrected them likewise. That changed their energies by −0.01 eV at +3 and +0.06 eV at +1. DD-RSH-CAM wasn't run in that cell, and its energies at those charges are given the same changes. Any other charge takes the change of the nearest one that was repeated.", "As the Fermi level rises through the gap, the defect's charge seems to go from +3 to +2, then +1, then 0. (+3/+2) isn't settled: at a charge of +2, no state was found that holds its electron, but with a calculated band mass of 0.2 free-electron masses that would be bound too tightly for a hydrogen-like model. Whatever that state's energy, the charges +3 and +1 cross 3.75 eV above the valence-band top and 0.19 eV below the conduction-band bottom. (+2/+1) isn't settled: at a charge of +2, no state was found that holds its electron, but with a calculated band mass of 0.2 free-electron masses that would be bound too tightly for a hydrogen-like model. The charge of +1 may not be stable at all, since the state at a charge of +2 may lie lower. (+1/0) is shallow: no deeper state of its electron was found, and a hydrogen-like model with a calculated band mass of 0.2 free-electron masses binds it by roughly 0.034 eV. No negative state was found to be stable in the gap.", "Counting from the valence-band top, the study from r²SCAN's energies, in HSE06's gap of 2.5 eV, has (+3/+2) not settled; (+2/+1) not settled; (+1/0) not settled. Not all of that study's levels are settled.", "At a charge of +3, it has 3 O at 1.37 Å, and 2 Zn atoms have moved 0.7 to 0.8 Å away from it. At a charge of +1, it has 2 O at 1.35 to 1.39 Å, and 2 O atoms have moved 0.8 to 0.9 Å off their sites.", "In DD-RSH-CAM some of the charge is in a band at a charge of +2, so that state is left out.", "The defect's own relaxation in DD-RSH-CAM gained 0.10 eV at +3, 0.08 eV at +1 and 0.08 eV at −1.", "These further numbers aren't settled. A state at a charge of +2 isn't counted, since some of the charge is in a band. If it is counted, then by DD-RSH-CAM's own states, at +3, +2, +1 and −1, (+3/+2) lies 0.57 eV below the conduction-band bottom. The energy of so spread an electron depends on the cell. At its one k-point, the perfect crystal's lowest empty level lies 0.88 eV above the conduction-band bottom, and the electron gains up to 0.43 eV by exchange with itself.", "In our tests on oxides of Zn, Cd or main-group metals, DD-RSH-CAM's gap was usually wider than the measured one, in nine of them by 0.7 eV on average. So this gap may be too wide, and levels may lie nearer one edge or both than is given."]}, "run_times": ["HSE06 single point, with a search for lower states, in our DFT code (72 atoms): 211 s on 8 vCPUs (AMD EPYC).", "HSE06 relaxation, with a search for lower states, in our DFT code (72 atoms): 136 s on 8 vCPUs (AMD EPYC).", "HSE06 band edges of the host in our DFT code (4 atoms): 7 s on 16 vCPUs (AMD EPYC).", "HSE06 relaxation of the host's own cell in our DFT code (4 atoms): 24 s on 8 vCPUs (Intel Xeon).", "HSE06 band edges of the host in our DFT code (4 atoms): 31 s on 8 vCPUs (Intel Xeon).", "HSE06 relaxation, with a search for lower states, in our DFT code, 3 runs (73 atoms): 16 to 20 s each on one H100.", "HSE06 relaxation, with a search for lower states, in our DFT code (73 atoms): 17 s on one H200.", "DD-RSH-CAM single point, with a search for lower states, in our DFT code (72 atoms): 329 s on 8 vCPUs (AMD EPYC).", "DD-RSH-CAM relaxation, with a search for lower states, in our DFT code (72 atoms): 205 s on 8 vCPUs (AMD EPYC).", "DD-RSH-CAM band edges of the host in our DFT code (4 atoms): 9 s on 16 vCPUs (AMD EPYC).", "DD-RSH-CAM relaxation of the host's own cell in our DFT code (4 atoms): 46 s on 8 vCPUs (Intel Xeon).", "DD-RSH-CAM band edges of the host in our DFT code (4 atoms): 44 s on 8 vCPUs (Intel Xeon).", "DD-RSH-CAM relaxation, with a search for lower states, in our DFT code (73 atoms): 21 s on one H200.", "DD-RSH-CAM relaxation, with a search for lower states, in our DFT code, 3 runs (73 atoms): 23 to 28 s each on one H100.", "HSE06 single point of a reference in our DFT code (12 atoms): 20 s on 8 vCPUs (AMD EPYC).", "r²SCAN single point, with a search for lower states, in our DFT code, 2 runs (72 to 73 atoms): 29 to 65 s each on 8 vCPUs (AMD EPYC).", "r²SCAN single point of a reference in our DFT code (12 atoms): 4 s on 8 vCPUs (AMD EPYC)."]}